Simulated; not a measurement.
{"formula": "K2LaReO6", "space_group": "Fm-3m", "property": "spin–orbit splittings at the band edges", "method": {"name": "r²SCAN with spin–orbit coupling", "program": "dft", "known_error": "In our tests on 11 semiconductors with no atom heavier than tellurium, r²SCAN's split-off energies were typically 5% under the measured ones (in Carrier and Wei, arXiv:cond-mat/0403409), while its gaps are usually too narrow, and its spin splittings have had only one test against measurement (Sakano et al., arXiv:1205.3005)."}, "notes": ["The bands, and so the gap, were made self-consistent with spin–orbit coupling, with no atom moved.", "The crystal has an inversion, which with time reversal keeps every level twofold, so no band's spins are split.", "The remaining notes are on the crystal's structure and ground state.", "The gap in r²SCAN is typically 20 to 30% too narrow, by our tests."], "structure": {"cell": {"a": 8.524}, "sites": [["K", "8c", 0.25, 0.25, 0.25], ["La", "4a", 0, 0, 0], ["Re", "4b", 0.5, 0.5, 0.5], ["O", "24e", 0.28, 0, 0]], "relaxed_in": "r²SCAN", "starting_structure": "a calculated one from the Alexandria database"}, "values": {"r²SCAN_gap_without_the_coupling_eV": 2.0, "r²SCAN_gap_with_the_coupling_eV": 1.97, "valence_top_at": "Γ", "conduction_bottom_at": "X", "valence_split_off_energy_eV": 0.018, "valence_spin_splitting_meV": 0, "valence_spin_splitting_coefficient_α_eV_Å": 0, "conduction_spin_splitting_meV": 0, "conduction_spin_splitting_coefficient_α_eV_Å": 0}, "ground_state": {"method": "r²SCAN", "program": "dft", "energy_above_hull_meV_per_atom": 35, "magnetic_order": "none"}, "notes_on_the_results": {"notes": ["Without the coupling, the valence edge at Γ is a threefold level. With it, the edge there is fourfold, counting spins, and a twofold level lies 18 meV lower, which is the split-off energy.", "Without the coupling, the conduction edge isn't a threefold level that lies clear of the other bands, so it gets no split-off energy."]}, "run_times": {"this_property": ["r²SCAN+SOC single point with band energies (10 atoms, 4×4×4 k-mesh, with a search for the band edges over many further k-points): 10 s on 16 vCPUs (Intel Xeon)."]}}